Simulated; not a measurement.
{"material": "amorphous SiO₂/largely crystalline HfO₂ with an oxide layer of 50% Be and 50% P", "family": "dipole layers between amorphous silica and largely crystalline hafnia", "design": {"dopant": "Be", "codopant": "P", "share": 50}, "added_cations_1e14_per_cm2": {"Be": 3.63, "P": 3.63}, "method": "Learned potentials made this structure. NEP89 quenched the two films, and PET-MAD relaxed them, and then, with every mass set to 25 u, melted the middle of the stack at 5000 K, held it at 3200 K for 4.5 ps, cooled it to 1400 K in 9 ps and then to 100 K, and relaxed it. r²SCAN at 500 eV (PAW, Γ point, dipole correction) then relaxed it for up to 12 steps, towards 0.12 eV/Å. Atoms tagged 0 stayed where the potentials put them, and those tagged 2 moved as one body. The undoped stacks' and crystalline oxides' values were calculated beforehand in the DFT code, with the same PAW files. A threshold shift is the vacuum step of a blank, which is the same stack with a layer of HfO₂, less this stack's. In trials with P alone, no chain of bonds joined the silica to the hafnia in 3 of 16 cells. The shift of such a cell is that of two separate faces with the oxide between them, and not of a bonded gate stack.", "check_against_measurements": "This method missed its check: for six elements, differences between mean shifts were 0.32 V off, where 0.25 was allowed and predicting no change gives 0.44. That supports a large change's direction, and not its size. The other quantities are unchecked. No measured shift was compared for Be. No measured shift was compared for P.", "limits": "There is no silicon channel, gate metal or fixed charge, and the layer was put at the interface by hand. The potentials have no explicit long-range electrostatics. PET-MAD's energies favour large dipoles more than r²SCAN's do, so it probably exaggerates differences between layers. The slab's free faces can set its gap. The melt's height is fixed by an assumed volume for each oxide, which the added thickness mostly repeats.", "note": "This is one small glass. Its step scatters from glass to glass by 0.6 to 1.2 V, depending on the layer, so only the mean of many is a prediction. A state's shares are as the DFT code divides it among the atoms, and another division would give other shares.", "zero_of_the_shifts": "The blank only adds HfO₂ to HfO₂, which should shift nothing, yet its vacuum step lies 0.26 ± 0.05 V from that of the stack with no layer, for an unknown cause. So the zero of these shifts is unsure by about that much, and those from the blank were mostly more negative than the measured ones. This layer's mean shift is negative from the blank and positive from the stack with no layer, so the calculation doesn't show which way it moves a threshold.", "threshold_shift_of_all_cells_V": {"mean": -0.254, "standard_error": 0.106, "cells": 126, "mean_from_the_stack_with_no_layer": 0.026}, "r2SCAN": {"vacuum_step_hafnia_less_silica_eV": -2.164, "slab_gap_eV": 3.761, "highest_filled_state_shares": {"Si": 0.01, "O": 0.94, "Hf": 0.0, "P": 0.04, "Be": 0.01}, "lowest_empty_state_shares": {"Si": 0.0, "O": 0.41, "Hf": 0.59, "P": 0.0, "Be": 0.0}, "threshold_shift_V": 0.916, "largest_force_left_eV_per_angstrom": 0.11, "dopants": {"Be": {"effective_coordination_number": 3.59, "oxygen_bond_angstrom": 1.609, "share_of_its_oxygens_on_Si": 0.31, "share_of_its_oxygens_on_Hf": 0.46}, "P": {"effective_coordination_number": 3.84, "oxygen_bond_angstrom": 1.537, "share_of_its_oxygens_on_Si": 0.12, "share_of_its_oxygens_on_Hf": 0.56}}, "Si_O_Si_bridges": 46, "oxygens_on_one_Si": 5, "O_O_bonds": 0}, "structure_from_the_learned_potentials": {"cell_angstrom": [10.5, 10.5, 29.0], "elements": "Si O O O O O O Si O Si O O Si O Si Si O O O O O O O Si O Si Si Si O Si O O Si O Si O O O Si Si O O O O O O Si Si O O O O O O Si Si O O O O O Si Si O O O O Si O Si O Si Hf O O Hf O O Hf Hf Hf O O Hf O O Hf O O O O O O Hf Hf O O Hf O O O O O O O O Hf O O Hf O O Hf Hf O O Hf O O O O O O Hf O Hf O O O Hf O O O Hf Hf Hf Hf O O O O O Hf Hf P Be O O O O O O O O O O P O O O O P Be Be P Be", "tags": "1110101010101110100110010101011000111110100101100001110011010011010000012111122211122211212122121112111211122212212212112221211112122121212122221111111111111111111111", "positions_angstrom": [[8.469, 3.167, 11.663], [1.117, 0.559, 10.89], [10.401, 5.346, 13.683], [4.388, 4.452, 6.189], [1.59, 5.791, 11.41], [7.135, 4.186, 6.122], [1.861, 2.485, 12.169], [8.097, 5.47, 6.497], [0.558, 2.074, 14.717], [2.338, 1.19, 5.933], [6.22, 1.234, 9.919], [5.652, 2.505, 7.566], [5.402, 7.157, 9.713], [6.813, 6.382, 10.077], [0.488, 2.133, 11.013], [0.326, 8.301, 8.558], [2.51, 9.06, 12.049], [5.387, 7.601, 8.166], [7.51, 8.94, 7.1], [6.2, 10.361, 12.238], [3.711, 4.254, 11.603], [2.685, 3.723, 7.901], [7.8, 0.941, 7.69], [0.134, 5.393, 12.032], [9.202, 10.196, 5.544], [6.041, 1.299, 11.54], [0.176, 9.542, 5.876], [3.208, 5.777, 11.411], [9.549, 5.746, 5.796], [3.387, 2.675, 11.402], [9.535, 6.426, 11.449], [5.148, 8.707, 5.905], [6.307, 1.23, 8.338], [0.181, 9.492, 7.49], [1.254, 9.488, 11.055], [8.303, 4.064, 13.06], [9.461, 8.122, 9.421], [4.023, 6.37, 10.147], [7.373, 5.073, 9.269], [5.132, 10.328, 6.161], [7.914, 3.968, 10.296], [1.743, 5.409, 5.961], [5.978, 4.854, 8.403], [3.5, 6.771, 12.722], [0.517, 6.892, 7.768], [3.351, 2.174, 9.849], [8.903, 4.993, 14.218], [0.481, 6.482, 6.194], [0.49, 7.967, 5.408], [2.345, 2.781, 5.476], [3.814, 0.568, 5.616], [5.429, 8.501, 10.606], [1.492, 8.727, 9.618], [10.278, 3.903, 11.477], [2.765, 4.144, 6.331], [6.256, 7.944, 6.836], [7.102, 2.328, 12.066], [7.918, 8.548, 11.53], [8.501, 5.274, 8.073], [4.555, 1.781, 12.003], [6.557, 0.323, 5.498], [7.849, 10.387, 6.429], [6.385, 8.821, 11.865], [3.662, 8.528, 14.24], [1.267, 0.123, 5.304], [0.905, 2.629, 9.508], [5.297, 0.058, 7.787], [2.272, 2.344, 8.646], [1.971, 1.234, 7.517], [5.749, 4.013, 7.012], [7.004, 6.656, 6.217], [9.303, 7.974, 11.032], [10.142, 2.233, 23.261], [2.024, 0.385, 19.995], [4.784, 3.456, 19.277], [0.464, 5.711, 19.621], [7.762, 2.138, 18.114], [3.744, 3.982, 23.688], [2.302, 7.481, 22.166], [4.893, 5.73, 23.254], [3.179, 4.192, 18.362], [10.421, 8.901, 11.723], [4.814, 7.651, 19.739], [10.14, 5.733, 23.27], [6.142, 5.731, 21.669], [6.184, 0.48, 23.635], [0.839, 2.222, 19.599], [1.987, 4.087, 20.071], [8.993, 7.484, 23.696], [2.08, 7.521, 20.064], [8.996, 0.489, 23.696], [2.151, 9.126, 18.076], [8.994, 3.981, 23.691], [4.891, 9.228, 23.26], [0.649, 9.177, 19.567], [0.892, 9.226, 21.684], [4.811, 0.443, 19.166], [8.796, 3.982, 17.825], [5.438, 3.402, 15.299], [0.935, 3.984, 23.634], [7.406, 7.485, 19.88], [4.471, 5.763, 18.199], [6.844, 4.638, 17.693], [3.42, 9.229, 21.872], [10.101, 7.465, 20.138], [9.239, 5.919, 18.394], [3.261, 7.42, 18.435], [8.672, 2.234, 21.872], [0.936, 0.483, 23.634], [7.558, 7.483, 22.163], [10.041, 3.793, 19.48], [3.744, 7.481, 23.687], [10.143, 9.232, 23.271], [6.21, 5.832, 19.318], [8.671, 9.235, 21.885], [3.416, 5.731, 21.871], [8.619, 0.196, 18.036], [0.899, 2.232, 21.679], [7.281, 4.052, 20.051], [10.102, 0.626, 19.302], [0.89, 5.736, 21.682], [3.423, 2.23, 21.878], [6.185, 3.988, 23.635], [6.299, 2.282, 19.558], [3.745, 0.479, 23.691], [5.908, 9.327, 19.644], [4.685, 8.649, 17.212], [5.329, 6.445, 14.942], [2.425, 2.277, 18.392], [7.558, 0.484, 22.168], [1.871, 5.862, 18.12], [8.67, 5.734, 21.881], [6.184, 7.477, 23.63], [6.46, 5.101, 15.78], [7.555, 3.984, 22.162], [3.106, 0.478, 17.941], [4.891, 2.231, 23.267], [9.428, 8.873, 18.348], [6.145, 2.237, 21.684], [8.608, 4.307, 15.72], [0.934, 7.483, 23.644], [6.145, 9.227, 21.677], [2.306, 3.981, 22.162], [2.308, 0.48, 22.164], [6.176, 8.397, 16.826], [4.676, 7.35, 13.831], [7.81, 6.205, 14.501], [6.01, 7.823, 13.076], [6.677, 8.638, 15.433], [0.02, 2.728, 17.17], [1.483, 0.724, 16.598], [4.248, 1.508, 16.501], [6.61, 7.004, 17.324], [3.258, 2.441, 14.36], [1.258, 7.663, 13.808], [6.88, 9.478, 17.765], [0.296, 1.564, 16.149], [9.429, 1.803, 11.382], [7.34, 0.367, 19.996], [3.271, 3.846, 16.381], [9.512, 0.688, 16.266], [4.058, 2.763, 15.618], [6.728, 7.388, 14.392], [1.826, 2.322, 13.832], [2.555, 8.087, 13.301], [8.908, 7.459, 19.074]]}, "structure_after_r2SCAN": {"cell_angstrom": [10.5, 10.5, 29.0], "elements": "Si O O O O O O Si O Si O O Si O Si Si O O O O O O O Si O Si Si Si O Si O O Si O Si O O O Si Si O O O O O O Si Si O O O O O O Si Si O O O O O Si Si O O O O Si O Si O Si Hf O O Hf O O Hf Hf Hf O O Hf O O Hf O O O O O O Hf Hf O O Hf O O O O O O O O Hf O O Hf O O Hf Hf O O Hf O O O O O O Hf O Hf O O O Hf O O O Hf Hf Hf Hf O O O O O Hf Hf P Be O O O O O O O O O O P O O O O P Be Be P Be", "tags": "1110101010101110100110010101011000111110100101100001110011010011010000012111122211122211212122121112111211122212212212112221211112122121212122221111111111111111111111", "positions_angstrom": [[8.55, 3.171, 11.638], [1.21, 0.548, 11.016], [10.677, 5.386, 13.508], [4.388, 4.452, 6.189], [1.717, 5.84, 11.268], [7.135, 4.186, 6.122], [2.025, 2.566, 12.09], [8.097, 5.47, 6.497], [0.95, 2.26, 14.582], [2.338, 1.19, 5.933], [6.314, 1.239, 9.921], [5.652, 2.505, 7.566], [5.494, 7.227, 9.712], [6.868, 6.398, 10.07], [0.58, 2.136, 11.04], [0.326, 8.301, 8.558], [2.629, 8.986, 12.016], [5.387, 7.601, 8.166], [7.51, 8.94, 7.1], [6.301, 10.398, 12.262], [3.858, 4.296, 11.51], [2.685, 3.723, 7.901], [7.8, 0.941, 7.69], [0.275, 5.392, 11.855], [9.202, 10.196, 5.544], [6.142, 1.323, 11.533], [0.176, 9.542, 5.876], [3.323, 5.816, 11.392], [9.549, 5.746, 5.796], [3.522, 2.722, 11.3], [9.619, 6.402, 11.348], [5.148, 8.707, 5.905], [6.307, 1.23, 8.338], [0.181, 9.492, 7.49], [1.349, 9.463, 11.064], [8.519, 4.07, 13.027], [9.47, 8.176, 9.429], [4.12, 6.494, 10.185], [7.386, 5.07, 9.264], [5.132, 10.328, 6.161], [7.962, 3.978, 10.295], [1.743, 5.409, 5.961], [5.978, 4.854, 8.403], [3.576, 6.71, 12.781], [0.517, 6.892, 7.768], [3.418, 2.182, 9.78], [9.204, 5.056, 14.079], [0.481, 6.482, 6.194], [0.49, 7.967, 5.408], [2.345, 2.781, 5.476], [3.814, 0.568, 5.616], [5.595, 8.617, 10.523], [1.516, 8.738, 9.599], [10.419, 3.9, 11.351], [2.765, 4.144, 6.331], [6.256, 7.944, 6.836], [7.186, 2.36, 12.083], [8.046, 8.587, 11.591], [8.501, 5.274, 8.073], [4.648, 1.804, 11.93], [6.557, 0.323, 5.498], [7.849, 10.387, 6.429], [6.5, 8.878, 11.824], [3.847, 8.544, 14.195], [1.267, 0.123, 5.304], [0.917, 2.541, 9.498], [5.297, 0.058, 7.787], [2.272, 2.344, 8.646], [1.971, 1.234, 7.517], [5.749, 4.013, 7.012], [7.004, 6.656, 6.217], [9.389, 7.976, 11.031], [10.794, 2.389, 22.991], [2.647, 0.544, 19.726], [5.365, 3.65, 19.134], [1.057, 5.861, 19.369], [8.32, 2.268, 17.887], [4.396, 4.138, 23.418], [2.954, 7.636, 21.896], [5.544, 5.886, 22.984], [3.786, 4.354, 18.15], [10.548, 8.825, 11.747], [5.417, 7.806, 19.499], [10.792, 5.888, 23.0], [6.794, 5.887, 21.399], [6.836, 0.636, 23.365], [1.424, 2.381, 19.316], [2.585, 4.24, 19.822], [9.644, 7.639, 23.426], [2.714, 7.682, 19.812], [9.648, 0.645, 23.426], [2.735, 9.278, 17.826], [9.645, 4.137, 23.421], [5.543, 9.383, 22.99], [1.253, 9.332, 19.31], [1.544, 9.381, 21.414], [5.432, 0.625, 18.891], [9.3, 4.131, 17.683], [5.923, 3.48, 14.969], [1.587, 4.14, 23.364], [8.026, 7.662, 19.636], [5.066, 5.925, 17.966], [7.327, 4.744, 17.512], [4.072, 9.385, 21.602], [10.724, 7.618, 19.896], [9.788, 6.074, 18.191], [3.845, 7.572, 18.169], [9.323, 2.389, 21.602], [1.588, 0.638, 23.364], [8.209, 7.638, 21.893], [10.641, 3.961, 19.288], [4.396, 7.636, 23.417], [10.795, 9.387, 23.002], [6.803, 6.01, 19.088], [9.322, 9.39, 21.615], [4.068, 5.886, 21.601], [9.186, 0.324, 17.86], [1.55, 2.387, 21.409], [7.942, 4.193, 19.777], [10.703, 0.76, 19.104], [1.542, 5.891, 21.413], [4.075, 2.385, 21.608], [6.837, 4.143, 23.365], [6.859, 2.432, 19.302], [4.396, 0.634, 23.421], [6.498, 9.475, 19.382], [5.265, 8.821, 17.008], [5.616, 6.521, 14.906], [3.042, 2.438, 18.148], [8.21, 0.639, 21.898], [2.466, 6.011, 17.883], [9.321, 5.889, 21.612], [6.836, 7.633, 23.36], [6.832, 5.188, 15.624], [8.207, 4.139, 21.893], [3.685, 0.625, 17.684], [5.543, 2.386, 22.997], [10.031, 9.02, 18.117], [6.797, 2.393, 21.414], [9.03, 4.447, 15.602], [1.586, 7.638, 23.374], [6.797, 9.382, 21.408], [2.958, 4.136, 21.892], [2.959, 0.635, 21.894], [6.739, 8.533, 16.584], [4.843, 7.352, 13.804], [8.087, 6.267, 14.3], [6.104, 7.799, 12.954], [7.133, 8.719, 15.157], [0.541, 2.845, 17.056], [2.008, 0.894, 16.406], [4.756, 1.624, 16.202], [7.179, 7.156, 17.106], [3.615, 2.626, 14.181], [1.41, 7.75, 13.913], [7.473, 9.622, 17.482], [0.788, 1.704, 15.993], [9.524, 1.816, 11.442], [7.944, 0.504, 19.743], [3.888, 4.02, 16.181], [10.035, 0.807, 16.098], [4.54, 2.896, 15.354], [6.971, 7.422, 14.199], [2.175, 2.477, 13.694], [2.691, 8.088, 13.32], [9.524, 7.611, 18.833]]}, "run_times": ["melt and quench of 2 cells with the learned potential PET-MAD, 64 runs (166 atoms): 2,256 to 5,092 s each on 4 vCPUs (AMD EPYC, Intel Xeon).", "r²SCAN relaxation, 126 runs (166 atoms): 120 to 810 s each on 16 vCPUs (AMD EPYC, Intel Xeon).", "HSE06 single point, 4 runs (166 atoms): 592 to 668 s each on 16 vCPUs (AMD EPYC, Intel Xeon)."]}